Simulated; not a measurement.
{"formula": "Sr2BiCu3O6", "space_group": "P4/mmm", "property": "relaxed structure and formation energy", "method": {"name": "r²SCAN", "program": "dft", "known_error": "On oxides and halides in our tests, it missed measured formation enthalpies by 0.07 eV per atom and volumes by 1% on average. Its competing phases and elements may have used any of our builds. Put on one zero, their energies agreed within 0.13 meV per atom in nine of ten, but about one magnetic run in fifty ended in another state."}, "notes": ["A learned potential took the relaxation's first steps, and DFT finished it. No distortion of lower symmetry was looked for, except any that an order of spins or orbitals brings, so the crystal may be unstable against one.", "The values with spin–orbit coupling rest on a further run, with no atom moved and the spins started along c. All the others leave it out. In our tests on four compounds of Pb, formation energies lay 0.12 eV per atom below measured enthalpies on average without the coupling, and 0.03 below with it.", "The hull is built from a list of measured and predicted phases of these elements, in the same method. Most of those were relaxed by a learned potential and then loosely by DFT, which in a few left the potential's cell as it was.", "In our tests the cohesive energies of 22 transition metals missed by 0.4 eV per atom on average, and a compound carries its elements' errors in proportion.", "Without spin–orbit coupling, which lowers free atoms of Tl, Pb, Bi and Po, the cohesive energy is too high.", "A label such as Cu1 counts that element's sites, in the structure's order.", "The formation energy is relative to fcc Sr (ferromagnetic in r²SCAN, unlike the real metal; the moments lower that metal by about 8 meV per Sr atom), rhombohedral Bi, fcc Cu and O₂ molecules.", "Our list of phases has no other structure of this formula, so none was compared.", "r²SCAN binds monovalent Cu in oxides too weakly against divalent Cu and the metal, by about 0.1 eV for each Cu atom in our test against measurement. So it makes Cu₂O unstable against CuO and Cu, though the real one is stable.", "Its gap is called direct or indirect in the zone of the magnetic cell, which is twice as large as the crystal's primitive cell and folds its bands.", "r²SCAN can choose the wrong magnetic order, or give one to a crystal that really has none."], "caution": "Some of these results are doubtful; see the notes after them.", "values": {"formation_energy_eV_per_atom": -1.559, "energy_above_hull_meV_per_atom": 81, "cohesive_energy_eV_per_atom": 4.44, "band_gap_eV": 0.35, "gap_is_direct": false, "least_direct_gap_eV": 0.57, "density_g_per_cm3": 6.55, "volume_Å3_per_atom": 14.18, "magnetic_order": "antiferromagnetic", "kind_of_order_is_decided_in_this_method": true, "net_moment_μB_per_formula_unit": 0.0, "formation_energy_with_spin_orbit_eV_per_atom": -1.517, "band_gap_with_spin_orbit_eV": 0.3, "dimensions_of_bonding": 3, "is_polar": false, "nearest_neighbours_Å": {"Cu–O": 1.79, "Bi–O": 2.49, "Sr–O": 2.74}, "neighbours": {"Sr": "8 O at 2.74 Å", "Bi": "8 O at 2.49 Å [BiO₈ cube]", "Cu1": "2 O at 1.79 Å (180° apart)", "Cu2": "5 O (4 at 1.92 and 1 at 2.27 Å) [CuO₅ square pyramid]", "O1": "2 Cu at 1.79 and 2.27 Å (180° apart) and 4 Sr at 2.74 Å", "O2": "2 Cu at 1.92 Å (169° apart), 2 Bi at 2.49 Å and 2 Sr at 2.74 Å"}, "shortest_distances_of_other_pairs_Å": {"Bi–Cu": 3.23, "Sr–Cu": 3.24, "Cu–Cu": 3.54, "Sr–Bi": 3.56, "Sr–Sr": 3.82, "Bi–Bi": 3.82}, "lowest_mixture_of_other_formulas": [{"formula": "SrCuO2", "space_group": "Cmcm", "share_of_atoms": 0.5, "formation_energy_eV_per_atom": -1.941, "structure_is_from": "the Materials Project"}, {"formula": "SrBi2O4", "space_group": "C2/m", "share_of_atoms": 0.292, "formation_energy_eV_per_atom": -1.855, "structure_is_from": "the Materials Project"}, {"formula": "CuO", "space_group": "C2/c", "share_of_atoms": 0.167, "formation_energy_eV_per_atom": -0.771, "structure_is_from": "the Materials Project"}, {"formula": "Cu", "share_of_atoms": 0.042}], "energy_above_that_mixture_meV_per_atom": 81}, "structure": {"cell": {"a": 3.818, "c": 11.679}, "sites": [["Sr", "2g", 0, 0, 0.3051], ["Bi", "1a", 0, 0, 0], ["Cu", "1d", 0.5, 0.5, 0.5], ["Cu", "2h", 0.5, 0.5, 0.1517], ["O", "2h", 0.5, 0.5, 0.3464], ["O", "4i", 0, 0.5, 0.1363]], "relaxed_in": "r²SCAN", "before_relaxation": {"source": "a calculated one from the Alexandria database", "space_group": "P4/mmm", "cell": {"a": 3.848, "c": 11.862}, "sites": [["Sr", "2g", 0, 0, 0.3044], ["Bi", "1a", 0, 0, 0], ["Cu", "1d", 0.5, 0.5, 0.5], ["Cu", "2h", 0.5, 0.5, 0.153], ["O", "2h", 0.5, 0.5, 0.347], ["O", "4i", 0, 0.5, 0.1351]]}}, "notes_on_the_results": {"notes": ["Through its 8 O, Sr shares faces with 4 Sr, 1 Bi and 4 Cu, and corners with 4 Sr, 4 Bi and 4 Cu. Through its 8 O, Bi shares faces with 2 Sr, edges with 4 Bi and 8 Cu, and corners with 8 Sr. Through its 2 O, Cu1 shares corners with 8 Sr and 2 Cu (Cu–O–Cu 180°). Through its 5 O, Cu2 shares faces with 4 Sr, edges with 4 Bi, and corners with 5 Cu (Cu–O–Cu 169 to 180°).", "Spin–orbit coupling changes the gap by at most a third, and on average narrows the direct gaps by under a third of the least one, so the bands are taken not to be inverted by it.", "Without a U, the gap in r²SCAN of a compound with moments on an open d shell can be several times too narrow."]}, "run_times": {"relaxation_and_ground_state": ["The learned potential PET-MAD, first guess at the structure, which DFT may not use (12 atoms): 14 s on 4 vCPUs (Intel Xeon).", "r²SCAN single point, 14 runs: from 10 s (12 atoms, 50 k-points, spin-polarised) to 42 s (24 atoms, 64 k-points, spin-polarised, light settings) on 4 vCPUs (AMD EPYC), summing to 4.6 min.", "r²SCAN single point (24 atoms, 128 k-points, spin-polarised): 18 s on 16 vCPUs (AMD EPYC).", "r²SCAN relaxation, 6 runs (spin-polarised): from 9 s (12 atoms, 256 k-points, 5 steps) to 32 s (12 atoms, 256 k-points, 8 steps) on 16 vCPUs (AMD EPYC), summing to 2.1 min.", "r²SCAN single point with band energies, 3 runs (24 atoms, spin-polarised): from 13 s (75 k-points, bands at 9 k-points) to 44 s (128 k-points, bands at 63 k-points) on 16 vCPUs (AMD EPYC), summing to 81 s.", "r²SCAN+SOC single point with band energies, 2 runs (24 atoms, 75 k-points): 31 s (bands at 9 k-points) and 48 s (with a search for the band edges over many further k-points) on 16 vCPUs (AMD EPYC).", "Together these used 1.7 vCPU-hours."]}}